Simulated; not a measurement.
{"formula": "KH", "space_group": "Fm-3m", "property": "doping limits", "method": {"name": "r²SCAN supercells of the charged native defects, at one k-point, corrected for their size, and set against HSE06's band edges", "program": "VASP 6.6.1, with our DFT code for the band edges and the permittivity, and pydefect 0.10.1 for the correction", "known_error": "Where two crystals' limits differed by 0.75 eV or more, the one with the lower value had reached the higher measured carrier density in 26 of 26 p-type pairs, mostly against three oxides, and 36 of 47 n-type ones, and in wide gaps the limits can be too hopeful by 0.7 eV or more."}, "notes": ["A limit is the Fermi level at which the first of these native defects costs nothing, and says nothing of whether a dopant dissolves or is shallow.", "The remaining notes are on the crystal's structure and ground state.", "The gap in r²SCAN is typically 20 to 30% too narrow, by our tests."], "caution": "The crystal's structure or ground state is in some doubt; see the notes after the results.", "values": {"host_band_gap_eV": 4.5, "p_type_limit_above_valence_band_eV": 2.25, "n_type_limit_below_conduction_band_eV": 0.26, "growth_for_these_limits": "the one that needs the least gas"}, "structure": {"cell": {"a": 5.658}, "sites": [["K", "4a", 0, 0, 0], ["H", "4b", 0.5, 0.5, 0.5]], "relaxed_in": "r²SCAN", "starting_structure": "a measured one from the Crystallography Open Database"}, "ground_state": {"method": "r²SCAN", "program": "our DFT code", "energy_above_hull_meV_per_atom": 0, "magnetic_order": "none"}, "repeats": [{"of": "the study of doping limits", "report": ["With r²SCAN, our DFT code recomputed the defects that set a limit in VASP, or come within 0.15 eV of that, on VASP's structures, with its own PAW files and elemental energies. The conditions of growth, the permittivity and HSE06's shift of the band edges weren't recomputed. Our DFT code's orbitals weren't examined, so VASP's runs decide which states count, and which of them move with a band edge. VASP's values are in brackets. Counted from its band edge into the gap, the p-type limit is 2.30 eV (2.25) and the n-type limit is 0.25 eV (0.26)."], "run_times": {"this_calculation": ["Our DFT code, r²SCAN single point, 3 runs (1 k-point): from 6 s (54 atoms) to 15 s (53 atoms, charged cell) on 4 vCPUs, summing to 34 s.", "pydefect, finite-size charge corrections, 2 runs: 2 s each on 4 vCPUs (Intel Xeon).", "Together these used 2.5 vCPU-minutes."]}}], "notes_on_the_results": {"notes": ["The limits are from vacancies of K and H; interstitial K and H; the antisite K on H. Net charges are in brackets, with any spin. With its electrons paired, each is taken at its usual charges, or, if it has none, at growing charges of both signs, up to one that is too great for it, and beyond 4 only as far as its ions' full charges lead. Unpaired electrons are tried where one of those states has a level for them. A listed state needn't be the defect's stable one anywhere in the gap, and at a high charge may include carriers that the host traps beside it. The supercell has 54 atoms, and its images lie 12.0 Å apart. There, at one mean-value k-point, away from Γ, VASP relaxed 15 defect structures with PBEsol, and then, with r²SCAN, each defect's best at each charge that it held. A relaxation stops, often at its first step in the second functional, once it is predicted to gain under 4 meV more in the first or 8 meV in the second, and that gain is counted. One that runs out of steps may have up to 50 meV left. The size correction (after Kumagai and Oba) uses a static permittivity of 7.1.", "Aligned by the mean electrostatic potential, HSE06's valence-band top lies 0.46 eV below r²SCAN's, and its conduction-band bottom 0.17 eV above r²SCAN's, whose gap is 3.87 eV with the supercell's settings. The chemical potentials are bounded by the crystal's competing phases, calculated in our DFT code with r²SCAN at 0 K, and by H₂ at 1000 K and 1 bar, with free energies from CODATA and the NIST-JANAF tables. Any lower form of its own formula is ignored.", "p-type limit: 2.25 eV, counted from the valence-band top into the gap. With the Fermi level there, the H vacancy (+) costs nothing. This is with chemical potentials, counted from the elements at 0 K, of 0.00 eV for K and −0.58 eV for H, in equilibrium with elemental K. By these energies the crystal can't form from H₂ at 1000 K and 1 bar (−0.71 eV for H), so the growth that needs the least of that gas is taken, whether or not it is the best. For p-type doping it is usually the worst.", "In that growth, with the Fermi level at the valence-band top, the formation energies, in the order in which the donors would pin it, are −2.25 eV for the H vacancy (+), −2.96 eV for K on H (2+), −1.10 eV for interstitial K (+), −1.09 eV for interstitial H (+) and −0.64 eV for K on H (+, spin 1/2). Around the H vacancy (+), its 6 nearest K (at first 2.83 Å away) move about 0.2 Å outwards.", "n-type limit: 0.26 eV, counted from the conduction-band bottom into the gap. With the Fermi level there, the K vacancy (−) costs nothing. This is in the same growth.", "In that growth, with the Fermi level at the conduction-band bottom, the formation energies, in the order in which the acceptors would pin it, are −0.26 eV for the K vacancy (−), 0.42 eV for the H vacancy (−) and 0.47 eV for interstitial H (−). Around the K vacancy (−), its 6 nearest H (at first 2.83 Å away) move about 0.25 Å outwards.", "HSE06 often falls short in a gap this wide. DD-RSH-CAM, a hybrid whose exact exchange follows the crystal's screening in r²SCAN, puts the band edges 6.5 eV apart, by our DFT code and without spin–orbit coupling. With its edges in place of HSE06's, the same defects would give a p-type limit of 3.49 eV and an n-type limit of 0.99 eV. In our tests on four oxides and nitrides, published n-type limits lay within about 0.2 eV of DD-RSH-CAM's, and three p-type ones between the two hybrids'.", "K on H (4+) and K on H (3+) are left out, since each doesn't hold that charge here, and takes electrons from the valence band or from distant atoms. K on H (2−) and K on H (−) are left out, since each doesn't hold that charge here, and gives electrons to the conduction band or to distant atoms. Whether a defect holds a charge was tested only in PBEsol or r²SCAN, so a state that is left out might be held with the Fermi level between r²SCAN's band edge and HSE06's.", "The remaining notes are on the crystal's structure and ground state.", "Learned potentials relaxed some other structures of this formula and put them higher, and DFT didn't calculate them, so one may still be lower."]}, "run_times": {"this_property": ["Our DFT code, r²SCAN single point, 2 runs (2 atoms): 2 s (9×9×9 k-mesh) and 4 s (6×6×6 k-mesh) on 4 vCPUs.", "Our DFT code, HSE06 single point with band energies (2 atoms, 5×5×5 k-mesh, bands at 1 k-point): 2 s on 16 vCPUs (Intel Xeon).", "Our DFT code, r²SCAN single point with band energies (2 atoms, 7×7×7 k-mesh, bands at 4 k-points): 6 s on 4 vCPUs (Intel Xeon).", "Our DFT code, r²SCAN DFPT Γ-point phonons, permittivity and Born charges with their ground state (2 atoms, 6×6×6 k-mesh, further k-points of its own for the field's response): 10 s on 4 vCPUs (Intel Xeon).", "pydefect, finite-size charge corrections, 23 runs: 1 to 3 s each on 4 vCPUs (AMD EPYC), summing to 53 s.", "Our DFT code, r²SCAN DFPT permittivity and Born charges with their ground state (2 atoms, 6×6×6 k-mesh, further k-points of its own for the field's response): 8 s on 4 vCPUs (AMD EPYC).", "Our DFT code, RPA@r²SCAN dielectric matrix at one q-point with its ground state (2 atoms, 2×2×2 k-mesh, 406 empty bands, 150 eV screening cutoff): 3 s on 4 vCPUs (AMD EPYC).", "Our DFT code, DD-RSH-CAM single point (2 atoms, 5×5×5 k-mesh): 4 s on 16 vCPUs (AMD EPYC).", "Our DFT code, DD-RSH-CAM's screened stand-in single point with band energies (2 atoms, 5×5×5 k-mesh, bands at 1 k-point): 11 s on 16 vCPUs (AMD EPYC).", "Its runs, timed or not, include those on the perfect crystal, and any on an element, but not those behind its hull of competing phases."]}}